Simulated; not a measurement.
{"formula": "MgPd2", "space_group": "Pnma", "property": "electron–phonon coupling and superconductivity", "method": {"name": "Harmonic phonons and their coupling to the electrons by linear response in r²SCAN, without spin–orbit coupling, and then the isotropic Eliashberg equations, with an assumed μ* of 0.13, the conventional value (arXiv:cond-mat/9604124), which we take at the phonons' root mean square energy", "program": "dft", "known_error": "In our tests on 39 superconductors it gave 0.3 to 5.5 times the measured transition temperature, and typically 1.3 times, on 20 its λ was typically 1.5 times the value inferred from experiment, and a few metals that hardly superconduct, or don't, got transitions of up to 12 K."}, "notes": ["The mesh of phonons stands for a supercell 12 Å wide. The electrons' smearing of 0.4 eV, with which the phonons were calculated, can hide a weak charge-density wave. For the sums over the Fermi surface, the phonons and their coupling were interpolated onto a much denser mesh.", "A transition temperature of zero means that none was found down to 0.1 K."], "structure": {"cell": {"a": 5.47, "b": 4.146, "c": 8.089}, "sites": [["Mg", "4c", 0.1664, 0.25, 0.0979], ["Pd", "4c", 0.0694, 0.25, 0.7643], ["Pd", "4c", 0.1571, 0.25, 0.4272]], "relaxed_in": "r²SCAN", "starting_structure": "a calculated one from the Materials Project"}, "values": {"electron_phonon_coupling_lambda": 0.09, "lambda_by_the_element_that_moves": {"Mg": 0.02, "Pd": 0.07}, "three_lowest_branches_share_of_lambda_percent": 21, "most_strongly_coupled_share_of_the_zone_that_gives_half_of_lambda_percent": 41, "superconducting_temperature_K": 0.0, "superconducting_temperature_at_other_mu_star_K": {"0.10": 0, "0.16": 0}, "superconducting_temperature_anisotropic_K": 0.0, "sommerfeld_coefficient_with_phonon_enhancement_mJ_per_K2_per_mol_of_formula_units": 1.6, "states_of_both_spins_at_fermi_level_per_eV_per_atom": 0.2, "plasma_energy_eV": 4.7, "root_mean_square_fermi_speed_1e6_m_per_s": 0.79, "coupling_weighted_logarithmic_mean_phonon_energy_meV": 14, "coupling_weighted_root_mean_square_phonon_energy_meV": 18, "lambda_times_mean_square_phonon_energy_meV2": 28, "phonon_energy_below_which_half_of_lambda_lies_meV": 14, "highest_phonon_energy_meV": 36}, "ground_state": {"method": "r²SCAN", "program": "dft", "energy_above_hull_meV_per_atom": 0, "magnetic_order": "none"}, "notes_on_the_results": {"notes": ["With an eighth of the points on the mesh for the Fermi surface, λ comes out 3% higher. The full mesh's density of states is within 3% of the converged one. The phonons' own mesh wasn't refined. At q = (0, 0, 0.5), q = (0, 0.5, 0.5), q = (0.5, 0, 0.5) and q = (0.5, 0.5, 0.5) in the reciprocal axes of the cell that is given, where a distortion would double the primitive cell, the phonons are merely interpolated, so an instability there could be missed."]}, "run_times": {"this_property": ["r²SCAN single point, 2 runs (12 atoms): 8 s (48 k-points) and 25 s (490 k-points) on 4 vCPUs (Intel Xeon 6975P-C).", "r²SCAN relaxation (12 atoms, 210 k-points, 5 steps): 25 s on 4 vCPUs (Intel Xeon Platinum 8488C).", "r²SCAN DFPT electron–phonon coupling with its ground state, Boltzmann resistivity and Eliashberg equations (12 atoms, 216 k-points, 8-point q-mesh, 4,096-point fine k- and q-mesh): 51 min on 60 vCPUs (Intel Xeon).", "Together these used 51 vCPU-hours."]}}